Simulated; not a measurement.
{"material": "amorphous SiO₂/largely crystalline HfO₂ with an oxide layer of 75% B and 25% P", "family": "dipole layers between amorphous silica and largely crystalline hafnia", "design": {"dopant": "P", "codopant": "B", "share": 75}, "added_cations_1e14_per_cm2": {"B": 5.44, "P": 1.81}, "method": "Learned potentials made this structure. NEP89 quenched the two films, and PET-MAD relaxed them, and then, with every mass set to 25 u, melted the middle of the stack at 5000 K, held it at 3200 K for 4.5 ps, cooled it to 1400 K in 9 ps and then to 100 K, and relaxed it. r²SCAN at 500 eV (PAW, Γ point, dipole correction) then relaxed it for up to 12 steps, towards 0.12 eV/Å. Atoms tagged 0 stayed where the potentials put them, and those tagged 2 moved as one body. The undoped stacks' and crystalline oxides' values were calculated beforehand in the DFT code, with the same PAW files. A threshold shift is the vacuum step of a blank, which is the same stack with a layer of HfO₂, less this stack's. In trials with P alone, no chain of bonds joined the silica to the hafnia in 3 of 16 cells. The shift of such a cell is that of two separate faces with the oxide between them, and not of a bonded gate stack.", "check_against_measurements": "This method missed its check: for six elements, differences between mean shifts were 0.32 V off, where 0.25 was allowed and predicting no change gives 0.44. That supports a large change's direction, and not its size. The other quantities are unchecked. No measured shift was compared for B. No measured shift was compared for P.", "limits": "There is no silicon channel, gate metal or fixed charge, and the layer was put at the interface by hand. The potentials have no explicit long-range electrostatics. PET-MAD's energies favour large dipoles more than r²SCAN's do, so it probably exaggerates differences between layers. The slab's free faces can set its gap. The melt's height is fixed by an assumed volume for each oxide, which the added thickness mostly repeats.", "note": "This is one small glass. Its step scatters from glass to glass by 0.6 to 1.2 V, depending on the layer, so only the mean of many is a prediction. A state's shares are as the DFT code divides it among the atoms, and another division would give other shares.", "zero_of_the_shifts": "The blank only adds HfO₂ to HfO₂, which should shift nothing, yet its vacuum step lies 0.26 ± 0.05 V from that of the stack with no layer, for an unknown cause. So the zero of these shifts is unsure by about that much, and those from the blank were mostly more negative than the measured ones.", "threshold_shift_of_all_cells_V": {"mean": -0.31, "standard_error": 0.099, "cells": 124, "mean_from_the_stack_with_no_layer": -0.061}, "r2SCAN": {"vacuum_step_hafnia_less_silica_eV": 0.1, "slab_gap_eV": 3.852, "highest_filled_state_shares": {"O": 0.96, "Si": 0.0, "Hf": 0.04, "B": 0.0, "P": 0.0}, "lowest_empty_state_shares": {"O": 0.55, "Si": 0.16, "Hf": 0.26, "B": 0.02, "P": 0.0}, "threshold_shift_V": -1.515, "largest_force_left_eV_per_angstrom": 0.097, "dopants": {"B": {"effective_coordination_number": 2.95, "oxygen_bond_angstrom": 1.369, "share_of_its_oxygens_on_Si": 0.07, "share_of_its_oxygens_on_Hf": 0.67}, "P": {"effective_coordination_number": 3.89, "oxygen_bond_angstrom": 1.531, "share_of_its_oxygens_on_Si": 0.14, "share_of_its_oxygens_on_Hf": 0.57}}, "Si_O_Si_bridges": 47, "oxygens_on_one_Si": 2, "O_O_bonds": 0}, "structure_from_the_learned_potentials": {"cell_angstrom": [10.5, 10.5, 29.0], "elements": "O O O O O Si Si O Si Si Si O Si Si O O O Si O Si Si O O Si Si Si O O O O O Si O O O O O O O O Si O O O Si O O O O O O O O Si O O O Si Si O Si Si Si O Si O Si O O O O O Hf O O O Hf O Hf O O O O O O O Hf O O O Hf Hf O O O O Hf O O O O O O Hf Hf O Hf O Hf O O Hf O O Hf Hf O O Hf O Hf O Hf O Hf O Hf O O Hf O Hf O O Hf O O O O O O O Hf Hf O O O B O B O O O P B B O O O O P B O B O O", "tags": "1010110000001111001011010011000100110011101000010101110010110100101101102112222212121122122122212121111111122221112221122112111222121212212112111111111111111111111111", "positions_angstrom": [[9.96, 7.352, 10.655], [6.463, 9.793, 5.222], [8.37, 5.995, 12.192], [7.145, 3.904, 5.603], [5.794, 5.264, 12.442], [9.381, 0.747, 9.005], [5.062, 9.721, 6.06], [4.737, 3.018, 6.146], [2.286, 0.317, 6.14], [1.471, 7.931, 7.409], [6.609, 5.971, 8.496], [3.157, 4.156, 7.876], [2.169, 5.426, 11.766], [9.715, 5.861, 11.266], [1.307, 8.097, 8.997], [3.2, 4.364, 12.492], [5.326, 6.929, 8.121], [5.747, 4.28, 6.338], [2.727, 6.848, 12.191], [3.699, 2.698, 7.336], [0.362, 8.631, 10.184], [4.872, 3.608, 10.611], [3.79, 0.089, 5.504], [4.772, 4.044, 12.171], [8.681, 3.822, 6.171], [6.807, 9.943, 8.49], [10.0, 9.918, 9.704], [4.024, 8.931, 11.592], [4.597, 8.189, 5.951], [6.177, 4.528, 7.889], [0.676, 4.201, 8.515], [4.018, 2.34, 10.048], [8.748, 3.639, 7.791], [8.982, 10.395, 5.283], [0.561, 5.306, 12.024], [6.743, 6.038, 10.099], [1.889, 9.407, 6.852], [8.011, 6.479, 7.775], [9.778, 2.166, 9.702], [7.737, 0.666, 9.027], [2.142, 4.154, 9.131], [4.516, 2.015, 8.555], [5.25, 2.66, 12.967], [9.978, 0.842, 7.499], [9.97, 1.032, 5.884], [5.452, 10.163, 7.6], [8.366, 7.775, 5.46], [2.446, 2.764, 9.955], [2.732, 6.909, 7.157], [1.372, 9.054, 11.378], [0.962, 0.732, 5.276], [0.843, 6.97, 14.487], [4.202, 1.138, 11.121], [2.594, 8.436, 12.232], [9.45, 2.54, 5.524], [2.49, 1.681, 7.014], [6.448, 7.831, 12.05], [7.912, 9.303, 5.801], [5.612, 9.046, 11.343], [6.205, 9.247, 9.862], [9.066, 6.73, 6.515], [6.849, 6.26, 11.696], [4.341, 6.862, 6.811], [4.889, 5.607, 5.906], [4.889, 1.11, 12.591], [9.337, 5.275, 5.833], [9.738, 3.661, 9.06], [0.172, 1.465, 13.2], [0.046, 7.358, 6.845], [2.39, 5.362, 10.154], [9.291, 4.749, 10.164], [7.828, 9.237, 7.435], [9.63, 9.416, 22.238], [9.871, 6.007, 20.119], [7.906, 8.168, 14.781], [0.242, 0.666, 21.958], [6.961, 7.666, 23.329], [5.81, 2.416, 23.768], [4.37, 2.414, 22.248], [3.002, 9.407, 23.71], [7.799, 7.711, 18.474], [0.558, 5.916, 23.774], [8.59, 5.533, 16.069], [5.81, 5.919, 23.768], [5.535, 9.293, 20.187], [4.434, 4.296, 15.621], [6.962, 4.166, 23.334], [3.0, 5.911, 23.722], [1.432, 7.641, 19.054], [0.243, 4.164, 21.961], [9.627, 2.416, 22.24], [0.396, 5.693, 15.991], [2.964, 0.664, 21.763], [5.49, 4.164, 21.952], [3.001, 2.406, 23.727], [8.517, 2.563, 15.066], [9.628, 5.916, 22.237], [10.084, 2.386, 19.99], [0.558, 2.413, 23.778], [4.849, 0.182, 18.004], [6.087, 8.974, 16.586], [4.348, 1.908, 15.771], [4.649, 5.065, 17.824], [7.518, 7.234, 16.453], [8.557, 3.698, 16.908], [3.848, 9.949, 15.899], [0.078, 1.899, 15.209], [5.491, 7.662, 21.942], [4.373, 5.912, 22.247], [2.968, 7.652, 21.762], [8.249, 2.42, 23.706], [10.019, 7.809, 19.119], [9.664, 9.498, 20.106], [2.123, 4.822, 19.346], [1.71, 7.661, 23.347], [1.708, 4.161, 23.354], [8.218, 4.166, 21.749], [2.101, 6.004, 16.839], [7.719, 9.817, 13.82], [8.218, 0.67, 21.749], [6.958, 0.667, 23.331], [10.168, 4.552, 17.809], [9.562, 0.741, 18.891], [8.249, 9.417, 23.698], [0.323, 4.3, 19.656], [0.356, 3.82, 15.277], [5.916, 0.657, 19.667], [2.965, 4.154, 21.77], [0.559, 9.414, 23.775], [4.375, 9.412, 22.24], [10.019, 7.537, 16.927], [1.71, 0.662, 23.349], [5.087, 2.458, 20.06], [0.246, 7.667, 21.953], [5.716, 4.351, 19.459], [5.81, 9.416, 23.761], [8.25, 5.92, 23.701], [10.321, 9.696, 17.671], [8.22, 7.664, 21.746], [7.08, 5.597, 20.048], [4.651, 6.22, 20.029], [5.488, 0.666, 21.946], [6.532, 7.433, 20.061], [2.942, 6.466, 18.572], [4.0, 8.258, 17.791], [2.021, 1.135, 15.447], [9.004, 10.294, 12.354], [9.808, 0.449, 13.249], [9.443, 0.086, 14.605], [1.369, 8.198, 14.647], [2.276, 8.805, 13.778], [5.996, 10.356, 12.366], [9.777, 1.885, 17.176], [3.455, 0.789, 15.23], [5.002, 5.234, 16.51], [0.136, 8.788, 16.712], [7.111, 3.659, 18.192], [5.866, 6.18, 16.124], [6.402, 3.052, 15.602], [1.027, 9.009, 15.72], [4.76, 9.396, 17.164], [7.241, 2.106, 15.019], [7.651, 0.754, 18.828], [5.038, 3.103, 15.618], [6.778, 0.93, 14.566], [3.811, 0.616, 13.722]]}, "structure_after_r2SCAN": {"cell_angstrom": [10.5, 10.5, 29.0], "elements": "O O O O O Si Si O Si Si Si O Si Si O O O Si O Si Si O O Si Si Si O O O O O Si O O O O O O O O Si O O O Si O O O O O O O O Si O O O Si Si O Si Si Si O Si O Si O O O O O Hf O O O Hf O Hf O O O O O O O Hf O O O Hf Hf O O O O Hf O O O O O O Hf Hf O Hf O Hf O O Hf O O Hf Hf O O Hf O Hf O Hf O Hf O Hf O O Hf O Hf O O Hf O O O O O O O Hf Hf O O O B O B O O O P B B O O O O P B O B O O", "tags": "1010110000001111001011010011000100110011101000010101110010110100101101102112222212121122122122212121111111122221112221122112111222121212212112111111111111111111111111", "positions_angstrom": [[10.0, 7.42, 10.691], [6.463, 9.793, 5.222], [8.41, 6.039, 12.186], [7.145, 3.904, 5.603], [5.821, 5.382, 12.407], [9.376, 0.771, 9.008], [5.062, 9.721, 6.06], [4.737, 3.018, 6.146], [2.286, 0.317, 6.14], [1.471, 7.931, 7.409], [6.609, 5.971, 8.496], [3.157, 4.156, 7.876], [2.21, 5.527, 11.747], [9.762, 5.917, 11.277], [1.305, 8.115, 8.989], [3.258, 4.482, 12.467], [5.326, 6.929, 8.121], [5.747, 4.28, 6.338], [2.761, 6.969, 12.12], [3.699, 2.698, 7.336], [0.396, 8.688, 10.188], [4.88, 3.718, 10.55], [3.79, 0.089, 5.504], [4.822, 4.159, 12.116], [8.681, 3.822, 6.171], [6.807, 9.943, 8.49], [9.994, 9.941, 9.699], [4.124, 9.044, 11.574], [4.597, 8.189, 5.951], [6.177, 4.528, 7.889], [0.676, 4.201, 8.515], [4.055, 2.405, 10.048], [8.748, 3.639, 7.791], [8.982, 10.395, 5.283], [0.61, 5.384, 12.036], [6.791, 6.083, 10.085], [1.889, 9.407, 6.852], [8.011, 6.479, 7.775], [9.764, 2.192, 9.705], [7.734, 0.691, 8.99], [2.144, 4.173, 9.137], [4.516, 2.015, 8.555], [5.383, 2.817, 12.899], [9.978, 0.842, 7.499], [9.97, 1.032, 5.884], [5.452, 10.163, 7.6], [8.366, 7.775, 5.46], [2.473, 2.798, 9.971], [2.732, 6.909, 7.157], [1.451, 9.157, 11.32], [0.962, 0.732, 5.276], [0.967, 7.296, 14.465], [4.317, 1.236, 11.134], [2.683, 8.564, 12.185], [9.45, 2.54, 5.524], [2.49, 1.681, 7.014], [6.524, 7.902, 12.036], [7.912, 9.303, 5.801], [5.711, 9.146, 11.386], [6.258, 9.286, 9.878], [9.066, 6.73, 6.515], [6.904, 6.343, 11.68], [4.341, 6.862, 6.811], [4.889, 5.607, 5.906], [5.048, 1.253, 12.584], [9.337, 5.275, 5.833], [9.736, 3.687, 9.069], [0.424, 1.809, 13.163], [0.046, 7.358, 6.845], [2.384, 5.408, 10.129], [9.338, 4.803, 10.164], [7.828, 9.237, 7.435], [9.953, 9.902, 22.214], [10.188, 6.475, 20.082], [8.262, 8.477, 14.734], [0.566, 1.152, 21.934], [7.285, 8.151, 23.305], [6.133, 2.902, 23.744], [4.694, 2.9, 22.225], [3.325, 9.893, 23.687], [8.085, 8.174, 18.432], [0.881, 6.402, 23.75], [8.872, 5.878, 16.048], [6.134, 6.405, 23.744], [5.856, 9.789, 20.175], [4.741, 4.642, 15.663], [7.285, 4.652, 23.31], [3.324, 6.396, 23.698], [1.748, 8.122, 18.982], [0.567, 4.65, 21.938], [9.95, 2.902, 22.217], [0.696, 6.043, 16.026], [3.288, 1.15, 21.739], [5.814, 4.65, 21.928], [3.325, 2.892, 23.703], [8.787, 2.942, 15.035], [9.952, 6.402, 22.213], [10.386, 2.843, 19.954], [0.882, 2.899, 23.754], [5.28, 0.595, 17.945], [6.405, 9.407, 16.404], [4.593, 2.257, 15.701], [4.94, 5.486, 17.834], [7.851, 7.594, 16.434], [8.814, 4.075, 16.917], [4.066, 10.313, 15.98], [0.348, 2.304, 15.176], [5.815, 8.148, 21.919], [4.696, 6.398, 22.224], [3.291, 8.138, 21.738], [8.572, 2.905, 23.682], [10.334, 8.273, 19.107], [10.002, 9.974, 20.078], [2.406, 5.285, 19.315], [2.033, 8.147, 23.324], [2.032, 4.647, 23.33], [8.541, 4.652, 21.725], [2.421, 6.455, 16.8], [7.998, 10.154, 13.855], [8.541, 1.156, 21.725], [7.282, 1.152, 23.308], [10.456, 4.938, 17.788], [9.892, 1.184, 18.872], [8.572, 9.902, 23.675], [0.615, 4.757, 19.649], [0.702, 4.201, 15.23], [6.254, 1.138, 19.663], [3.289, 4.639, 21.746], [0.882, 9.899, 23.751], [4.698, 9.898, 22.216], [10.292, 7.9, 16.934], [2.034, 1.148, 23.326], [5.39, 2.92, 20.036], [0.569, 8.152, 21.93], [6.009, 4.826, 19.493], [6.134, 9.902, 23.738], [8.573, 6.406, 23.677], [10.564, 10.09, 17.616], [8.543, 8.15, 21.722], [7.37, 6.093, 20.06], [4.937, 6.689, 20.014], [5.812, 1.152, 21.923], [6.834, 7.922, 20.036], [3.246, 6.917, 18.556], [4.468, 8.65, 17.824], [2.259, 1.484, 15.455], [9.238, 10.629, 12.359], [10.05, 0.804, 13.244], [9.687, 0.459, 14.607], [1.539, 8.502, 14.615], [2.456, 9.026, 13.708], [6.138, 10.475, 12.374], [10.086, 2.302, 17.135], [3.686, 1.118, 15.248], [5.314, 5.61, 16.525], [0.386, 9.157, 16.685], [7.398, 4.128, 18.217], [6.184, 6.55, 16.13], [6.679, 3.356, 15.656], [1.259, 9.355, 15.668], [5.138, 9.805, 17.13], [7.518, 2.468, 14.984], [7.987, 1.233, 18.815], [5.316, 3.441, 15.642], [7.047, 1.322, 14.458], [4.007, 0.818, 13.754]]}, "run_times": ["melt and quench of 2 cells with the learned potential PET-MAD, 64 runs (166 atoms): 1,981 to 5,864 s each on 4 vCPUs (AMD EPYC, Intel Xeon).", "r²SCAN relaxation, 127 runs (166 atoms): 99 to 917 s each on 16 vCPUs (AMD EPYC, Intel Xeon).", "HSE06 single point, 4 runs (166 atoms): 399 to 1,049 s each on 16 vCPUs (AMD EPYC, Intel Xeon)."]}